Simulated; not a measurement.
{"formula": "FeAlAm3S7", "space_group": "P6_3", "property": "magnetic ground state among collinear orders", "method": {"name": "r²SCAN", "program": "dft", "known_error": "On compounds of Ce, Yb and the actinides in our tests, it told rightly whether a magnet has a net moment or is an antiferromagnet in 29 of 41, and gave moments to 30 of 43 that have no magnetic order."}, "notes": ["The moments are spins alone, and a site's is that within a sphere whose radius is about 0.4 of its atom's shortest bond.", "A label such as S1 counts that element's sites, in the structure's order.", "The values with spin–orbit coupling rest on a further run, with no atom moved and the spins started along c. All the others leave it out.", "The polarisation is averaged over about 0.1 eV.", "Nearly all the compounds of Am from which the hull is built are copies of like elements' compounds, so a missing competing phase is likelier than usual.", "A partly filled 5f shell has several states in r²SCAN, and a calculation can end in one that is up to 0.1 eV per atom above the lowest, with another gap and another ranking of the magnetic orders. In our tests against measurement, r²SCAN bound trivalent americium too weakly, by about 0.8 eV for each Am atom, and tetravalent by 0.4. So it can make americium divalent where it really isn't.", "The moments on americium are the spins alone, without the orbital moment. In trivalent americium, the usual kind, the orbital moment cancels the spin, so americium may really have no moment.", "The fillings of the 5f orbitals in these states weren't compared, so some of the difference between them may not be a coupling of the spins.", "Without a U, r²SCAN can turn an insulating sulfide or selenide with moments into a metal, as r²SCAN did GaV₄S₈ in our tests, though most such metals had no gap in HSE06 either.", "r²SCAN can give a metal moments that are too large, or that the real one lacks, and can choose the wrong order."], "caution": "Some of these results are doubtful; see the notes after them.", "structure": {"cell": {"a": 9.887, "c": 6.173}, "sites": [["Fe", "2a", 0, 0, 0], ["Al", "2b", "1/3", "2/3", 0.1107], ["Am", "6c", 0.1433, 0.3795, 0.6842], ["S", "2b", "1/3", "2/3", 0.4713], ["S", "6c", 0.0966, 0.5786, 0.963], ["S", "6c", 0.0928, 0.2288, 0.2701]], "relaxed_in": "r²SCAN", "starting_structure": "a guess, made by putting other elements into another crystal's structure, with its cell estimated from like compounds, by learned potentials and a fit to DFT's volumes"}, "values": {"magnetic_order": "ferrimagnetic", "kind_of_order_is_decided_in_this_method": true, "net_moment_μB_per_formula_unit": 14.0, "magnetisation_T": 0.62, "site_moments_μB": {"Fe": -3.64, "Am": 5.97, "S1": -0.07, "S2": -0.08, "S3": -0.23}, "spin_polarisation_at_fermi_level_percent": 100, "whole_band_gap_of_the_insulating_spin_eV": 3.41, "with_spin_orbit": {"sizes_of_spin_moments_μB": {"Fe": 3.61, "Am": 5.77, "S": {"from": 0.06, "to": 0.21}}, "net_spin_moment_μB_per_formula_unit": 13.54}, "without_it_on_the_same_k_points": {"sizes_of_spin_moments_μB": {"Fe": 3.63, "Am": 5.97, "S": {"from": 0.07, "to": 0.23}}, "net_spin_moment_μB_per_formula_unit": 14.0}, "list_of_orders": [{"order": "the ground state's order (spins opposed in none of the Fe–Fe pairs at 3.06 Å, all of the Am–Fe pairs at 3.53 Å, none of the Am–Am pairs at 4.35 Å, all of the Am–Fe pairs at 5.38 Å, none of the Am–Am pairs at 5.43 Å and none at 5.79 Å)", "energy_meV_per_magnetic_atom": -56}, {"order": "spins opposed in none of the Fe–Fe pairs at 3.06 Å, all of the Am–Fe pairs at 3.53 Å, 2/3 of the Am–Am pairs at 4.35 Å, all of the Am–Fe pairs at 5.38 Å, 2/3 of the Am–Am pairs at 5.43 Å and none at 5.79 Å", "energy_meV_per_magnetic_atom": -38}, {"order": "spins opposed in none of the Fe–Fe pairs at 3.06 Å, 5/6 of the Am–Fe pairs at 3.53 Å, 1/3 of the Am–Am pairs at 4.35 Å, 5/6 of the Am–Fe pairs at 5.38 Å, 1/3 of the Am–Am pairs at 5.43 Å and 1/3 at 5.79 Å", "energy_meV_per_magnetic_atom": -34}, {"order": "parallel spins", "energy_meV_per_magnetic_atom": 0}]}, "ground_state": {"method": "r²SCAN", "program": "dft", "energy_above_hull_meV_per_atom": 12}, "notes_on_the_results": {"notes": ["By their coarse meshes of k-points, the list's energies can be several meV off.", "Spins are parallel out to 3.09 Å, and opposed in all of the Am–Fe pairs at 3.47 Å and in all at 3.82 Å. The pairs that S bridges at over 140° are Am–S–Fe at 5.35 Å (157°), all opposed; and Am–S–Am at 5.48 Å (144°) and 5.68 Å (155°), all parallel.", "This is the lowest state found from 35 collinear starts. The list's distances and energies, per Fe or Am atom, are from rougher runs with fewer k-points, on the structure relaxed from parallel spins. With the two compared states relaxed and with the full k-points, this state lies 62 meV per Fe or Am atom below parallel spins. The list leaves out further states, from −23 up.", "It is a half-metal, with its gap in the minority spin. r²SCAN puts the filled 5f levels of americium too high and the empty ones too low, which can close a gap, and then makes its magnetic order and spin polarisation unreliable.", "Spin–orbit coupling takes the ground state's density of states at the Fermi level from 0.63 to 0.82 per eV per atom. So large a change may come from a sharp peak, and is then unreliable."]}}